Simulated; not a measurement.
{"formula": "Sc4CuAg3", "space_group": "P4/mmm", "property": "Bader charges", "method": {"name": "r²SCAN, with Bader's analysis of the density", "program": "our DFT code", "known_error": "In our tests on over 100 crystals, our DFT code's and VASP's mean charges of an element differed by 0.01 e in the median, and by about 0.3 e at most, in perchlorates, where our DFT code's match a calculation with all the electrons."}, "notes": ["A Bader charge is not an oxidation state: in a salt it's usually smaller, and in an alloy it also counts how the atoms share the space.", "Our own script averages the atoms' charges, and gives any maximum of the density on a bond between two like atoms of a non-metal or metalloid to those atoms.", "Electrons between the atoms, as in an electride, count as an atom's unless the density has a maximum there."], "values": {"mean_charges_e": {"Sc": 1.53, "Cu": -1.57, "Ag": -1.52}, "mean_basin_volumes_Å3": {"Sc": 12.0, "Cu": 23.6, "Ag": 27.2}}, "structure": {"cell": {"a": 3.355, "c": 13.633}, "sites": [["Sc", "2g", 0, 0, 0.1143], ["Sc", "2g", 0, 0, 0.3719], ["Cu", "1c", 0.5, 0.5, 0], ["Ag", "1d", 0.5, 0.5, 0.5], ["Ag", "2h", 0.5, 0.5, 0.2437]], "relaxed_in": "r²SCAN", "starting_structure": "a calculated one from the Alexandria database"}, "ground_state": {"method": "r²SCAN", "program": "our DFT code", "energy_above_hull_meV_per_atom": 4, "magnetic_order": "none"}, "run_times": {"this_property": ["Our DFT code, r²SCAN single point with Bader charges (8 atoms, 576 k-points): 23 s on 4 vCPUs (AMD EPYC)."]}}